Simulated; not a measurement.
{"formula": "AgAuBr2Cl2", "space_group": "C2/c", "property": "one free layer's structure and bands, and the energy to peel it off the crystal", "method": {"name": "r²SCAN+rVV10, with HSE06 for the gap that is marked so", "program": "dft", "known_error": "In our tests its exfoliation energies lay within the wide scatter of measurements for three crystals and 35% under the one measurement for a fourth, the gaps of 11 monolayers were on average a fifth narrower than tunnelling spectra give on a substrate (which itself narrows them), and the ionisation energies of three dichalcogenides were within 0.15 eV of the usual values on a substrate, so that with the narrow gaps their affinities came out 0.4 to 0.6 eV too large, while wide-gap BN's ionisation energy was 1.5 eV too small. Those tests were all without HSE06."}, "notes": ["The layer's other figures leave out spin–orbit coupling.", "The shortest contact between the crystal's layers is Br–Br.", "The layer was relaxed with about 14 Å of vacuum between its images, keeping its symmetry, and wasn't tested for distortions or unstable vibrations. Its cell is converged to about 0.3% by its stress, with any steps made between relaxations in fixed cells.", "The space group and the ground state are the bulk crystal's, as are the sizes of the errors in the later notes, though their warnings about the method hold for the layer too.", "The remaining notes are on the crystal's structure and ground state.", "r²SCAN+rVV10 puts Cu's and Ag's filled d levels too high, so such a compound's gap is typically 1 to 2 eV too narrow, and can close."], "caution": "Some of these results are doubtful; see the notes after them.", "structure": {"free_layer": {"layer_group_in_its_standard_setting": "p2/b11", "cell": {"a": 4.066, "b": 13.189, "gamma": 90.0}, "columns": ["element", "x", "y", "height_Å"], "atoms": [["Ag", 0.0261, 0.75, 0.0], ["Ag", 0.9739, 0.25, 0.0], ["Au", 0.5, 0.0, 0.0], ["Au", 0.5, 0.5, 0.0], ["Br", 0.1799, 0.4039, -1.652], ["Br", 0.8201, 0.9039, -1.652], ["Br", 0.1799, 0.0961, 1.652], ["Br", 0.8201, 0.5961, 1.652], ["Cl", 0.4746, 0.6409, -1.366], ["Cl", 0.5254, 0.1409, -1.366], ["Cl", 0.4746, 0.8591, 1.366], ["Cl", 0.5254, 0.3591, 1.366]], "relaxed_in": "r²SCAN+rVV10"}, "bulk_crystal": {"cell": {"a": 12.76, "b": 4.107, "c": 13.23, "beta": 116.72}, "sites": [["Ag", "4e", 0, 0.5271, 0.25], ["Au", "4a", 0, 0, 0], ["Br", "8f", 0.1441, 0.3355, 0.1542], ["Cl", "8f", 0.117, 0.0177, 0.9081]], "relaxed_in": "r²SCAN+rVV10", "starting_structure": "a calculated one, made by putting other elements into a structure from the Materials Project or the Crystallography Open Database and relaxing it with the learned potential PET-OMat"}}, "values": {"exfoliation_energy_meV_per_Å2": 16.1, "exfoliation_energy_meV_per_atom": 73, "layer_band_gap_eV": 0.95, "layer_gap_is_direct": true, "layer_valence_top_at": "Γ", "layer_conduction_bottom_at": "Γ", "layer_band_gap_hse06_eV": 1.89, "layer_band_gap_with_spin_orbit_eV": 0.96, "layer_ionisation_energy_eV": 6.69, "layer_electron_affinity_eV": 5.74, "layer_magnetic_order": "none", "layer_thickness_between_outermost_nuclei_Å": 3.3, "layer_strain_when_freed_percent": {"least": -1.0, "greatest": -0.3}, "layer_spacing_in_the_crystal_Å": 5.7, "shortest_contact_between_layers_Å": 3.43}, "ground_state": {"method": "r²SCAN+rVV10", "program": "dft", "energy_above_hull_meV_per_atom": 0, "magnetic_order": "none"}, "notes_on_the_results": {"notes": ["Where the edges lie is less sure than the gap, since other valleys may come close.", "In HSE06, by the DFT code, at the same positions and without spin–orbit coupling, the layer's gap is 1.89 eV, direct or nearly so. The crystal's gap in HSE06 is 1.62 eV.", "In the DFT code's r²SCAN+rVV10, the layer's gap is 0.96 eV with spin–orbit coupling and 0.95 eV without."]}, "run_times": {"this_property": ["r²SCAN+rVV10 single point, 11 runs (12 atoms, 168 k-points): 7 to 40 s each on 16 vCPUs, summing to 2.7 min.", "r²SCAN+rVV10 single point, 3 runs (12 atoms): from 26 s (12 k-points) to 28 s (24 k-points, cell with vacuum) on 4 vCPUs (Intel Xeon), summing to 81 s.", "r²SCAN+rVV10 relaxation in a fixed cell, 4 runs (12 atoms, 24 k-points, cell with vacuum): from 8 s (5 steps) to 24 s (6 steps) on 16 vCPUs, summing to 58 s.", "r²SCAN+rVV10 single point with band energies, 4 runs (12 atoms, 24 k-points, cell with vacuum): from 11 s to 42 s (both of those: bands at 55 k-points) on 16 vCPUs, summing to 85 s.", "HSE06 single point with band energies (12 atoms, 6 k-points, bands at 2 k-points, cell with vacuum): 17 s on 32 vCPUs (Intel Xeon).", "HSE06 single point with band energies (12 atoms, 54 k-points, bands at 5 k-points): 35 s on 16 vCPUs (Intel Xeon).", "r²SCAN+rVV10+SOC single point with band energies (12 atoms, 12 k-points, bands at 12 k-points): 43 s on 16 vCPUs (Intel Xeon).", "Together these used 1.9 vCPU-hours."]}}